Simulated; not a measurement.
{"formula": "BaCu3O4", "space_group": "Cmmm", "property": "thermal expansion", "method": {"name": "the quasi-harmonic approximation to first order (Grüneisen's relation), by finite displacements in r²SCAN", "program": "The DFT code for the forces and stresses, with our own scripts for the phonons and their sums", "known_error": "In our test of r²SCAN on 31 insulators without moments, mostly simple and all bonded in three dimensions, the mean coefficient near 300 K was typically 9% from the measured one, and nine in ten were within 20%, while the seven whose axes were compared, all uniaxial, were typically 1 × 10⁻⁶/K off along an axis and 4 at worst, which a crystal that expands more may exceed."}, "notes": ["The phonons are frozen waves at 3 special wavevectors, in supercells of up to 32 atoms, with the crystal pulled and pushed by up to 0.8%.", "The modes and the stiffness are kept as at 0 K, so above 300 K a real crystal's coefficient usually rises further than these do.", "The full quasi-harmonic approximation, which lets the crystal soften as it swells, tends to overshoot in insulators. Here the full approximation takes each frequency as a straight line in the strain. In our test on seven cubic crystals, a fifth to a third of its rise over the first-order value came from that simplification.", "The listed modes are at the volume of 0 K, and their Grüneisen parameters are for pressure from all sides. A single mode's is less sure than a group's, above all at a low frequency.", "Left out are defects, melting and other changes of phase, and any anharmonicity beyond the modes' shift with strain.", "The spins are held in their order of 0 K at every temperature, so the change of volume as that order is lost, as in Invar, is left out too, as is their heat capacity.", "Heat's excitation of an ion's low-lying d or f levels isn't calculated, so where such levels are unequally filled the axes can be far off.", "A mean coefficient is over the directions, and at one temperature unless a range is named. The bulk moduli are Reuss's bound. Those at 0 and 300 K are the static lattice's at those temperatures' volumes, so they have only the softening that comes from swelling. The modes are grouped by frequency, and their Grüneisen parameters are weighted by heat capacity. Those, the thermal pressures and any compliances are at the volume of 0 K with zero-point motion, and the mean coefficient is the thermal pressure over three times the modulus there.", "Wavevectors q are in the reciprocal axes of the conventional cell.", "The remaining notes are on the crystal's structure and ground state.", "r²SCAN can choose the wrong magnetic order, or give one to a crystal that really has none."], "caution": "Some of these results are doubtful; see the notes after them.", "values": {"mean_linear_expansion_at_300_K_1e-6_per_K": 11.8, "expansion_by_axis_at_300_K_1e-6_per_K": {"a": 2.4, "b": 2.4, "c": 31}, "thermal_pressure_by_axis_at_300_K_MPa_per_K": {"a": 1.9, "b": 2.0, "c": 2.2}, "compliances_at_0_K_per_TPa": {"S11": 4.24, "S22": 4.25, "S33": 15.9, "S12": -1.45, "S13": -1.33, "S23": -1.42}, "mean_linear_expansion_by_temperature_1e-6_per_K": {"100 K": 7.2, "200 K": 10.4, "300 K": 11.8, "400 K": 12.4, "500 K": 12.7, "700 K": null, "1000 K": null, "1300 K": null}, "mean_linear_expansion_from_300_to_1000_K_1e-6_per_K": null, "fully_quasi_harmonic_expansion_at_300_K_1e-6_per_K": 12.4, "mean_gruneisen_parameter_at_300_K": 0.96, "mean_frequency_by_third_of_the_modes_cm-1": {"lowest": 104, "middle": 235, "highest": 506}, "gruneisen_parameter_by_third_of_the_modes": {"lowest": 1.4, "middle": 0.7, "highest": 0.7}, "part_of_mean_expansion_by_third_of_the_modes_1e-6_per_K": {"lowest": 6.5, "middle": 3.1, "highest": 2.1}, "thermal_pressure_at_300_K_MPa_per_K": 2.2, "zero_point_swelling_percent_of_volume": 0.67, "volume_at_300_K_Å3_per_atom": 15.15, "density_at_300_K_g_per_cm3": 5.37, "static_bulk_modulus_GPa": 64, "bulk_modulus_at_0_K_GPa": 62, "bulk_modulus_at_300_K_GPa": 61, "heat_capacity_at_constant_pressure_at_300_K_J_per_K_mol_atoms": 21.0, "specific_heat_at_300_K_J_per_g_K": 0.429, "calculated_wavevectors": [{"at": "q = (0, 0, 1/4)", "percent_of_zone": 25.0, "modes_as_cm-1_and_gruneisen_parameter": [[38, 0.8], [40, 1.5], [66, 1.6], [101, 2.0], [102, 2.4], [132, 0.2], [148, 1.3], [151, -0.3], [157, 1.6], [161, 2.2], [183, 1.53], [230, 0.44], [242, 0.49], [288, 0.51], [298, 0.46], [323, 0.6], [375, 0.95], [424, 0.89], [496, 0.72], [497, 0.77], [519, 0.64], [542, 0.68], [575, 0.48], [585, 0.45]]}, {"at": "q = (0, 1, 1/4)", "percent_of_zone": 25.0, "modes_as_cm-1_and_gruneisen_parameter": [[60, 0.3], [81, 1.6], [83, 0.6], [95, 2.1], [107, 3.2], [124, 1.2], [136, 0.5], [147, 2.4], [197, 0.7], [199, 1.47], [212, 0.74], [225, 0.48], [240, 0.29], [241, 0.76], [266, 0.31], [301, 0.52], [366, 1.04], [425, 0.78], [466, 0.78], [506, 0.79], [551, 0.56], [564, 0.58], [569, 0.48], [602, 0.46]]}, {"at": "q = (1/2, 1/2, 1/4)", "percent_of_zone": 50.0, "modes_as_cm-1_and_gruneisen_parameter": [[65, 0.0], [78, 0.4], [81, 1.7], [109, 3.0], [113, 2.6], [130, 0.9], [131, 0.7], [187, 1.58], [192, 1.04], [201, 0.79], [211, 0.27], [228, 0.46], [233, 0.59], [238, 0.87], [251, 0.4], [293, 0.43], [430, 0.86], [467, 0.69], [481, 0.64], [482, 0.89], [511, 0.64], [556, 0.57], [567, 0.48], [573, 0.49]]}]}, "measured": ["Measured: volume 14.80 Å³/atom (diffraction)."], "structure": {"cell": {"a": 5.508, "b": 10.974, "c": 3.955}, "sites": [["Ba", "2a", 0, 0, 0], ["Cu", "2c", 0.5, 0, 0.5], ["Cu", "4j", 0, 0.2472, 0.5], ["O", "8q", 0.2425, 0.3721, 0.5]], "relaxed_in": "r²SCAN", "starting_structure": "a calculated one from the Materials Project"}, "ground_state": {"method": "r²SCAN", "program": "dft", "energy_above_hull_meV_per_atom": 11, "magnetic_order": "antiferromagnetic"}, "notes_on_the_results": {"notes": ["As a check, a set that samples the zone more coarsely (one special wavevector, in a supercell of 32 atoms) gives a mean coefficient of 11.2 × 10⁻⁶/K and a mean Grüneisen parameter of 0.92, both at 300 K. Along an axis the two sets' coefficients differ by up to 1.2 × 10⁻⁶/K. Both sets were chosen by the learned potential PET-OMat, which gives 13.5 × 10⁻⁶/K for the mean coefficient at 300 K, on a structure that the potential relaxed and DFT didn't.", "By 700 K its length along an axis has changed by over 1.7%, beyond which this first-order theory isn't trusted. At face value, and if the crystal stays solid, its mean coefficients in 10⁻⁶/K are 13.1 at 700 K, 13.2 at 1000 K, 13.3 at 1300 K and an average of 12.9 from 300 to 1000 K, none of which is counted as a result.", "In the coarser set of wavevectors, the Grüneisen parameters of the groups of modes differ by up to 0.09, and their mean frequencies by up to 7%.", "Modes with a negative Grüneisen parameter cancel under 1% of what the rest adds to the mean coefficient. In the coarser set that share is 0%.", "In DFT the crystal has no imaginary mode at the wavevectors that were calculated for these numbers, near the volume that zero-point motion gives it. It is stable throughout the zone in the learned potential PET-OMat, on a structure that the potential relaxed and DFT didn't.", "A separate calculation of its harmonic spectrum, by frozen waves, found no imaginary mode at its own wavevectors.", "The remaining notes are on the crystal's structure and ground state.", "Learned potentials relaxed some other structures of this formula and put them higher, and DFT didn't calculate them, so one may still be lower.", "Without a U, the gap in r²SCAN of a compound with moments on an open d shell can be several times too narrow."]}, "run_times": {"this_property": ["The learned potential PET-OMat, relaxation, and quasi-harmonic phonons in supercells (8-atom unit cell): 88 s on 4 vCPUs (AMD EPYC).", "r²SCAN single point, 106 runs (spin-polarised): from 10 s (16 atoms, 240 k-points) to 4.7 min (32 atoms, 128 k-points) on 16 vCPUs (AMD EPYC), summing to 3.4 h.", "Together these used 55 vCPU-hours."]}}